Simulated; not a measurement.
{"formula": "MnF3", "space_group": "P2_1/c", "property": "relaxed structure and formation energy", "method": {"name": "r²SCAN+U (U = 1.7 eV on Mn)", "program": "dft", "known_error": "On oxides and halides with a U in our tests, it missed measured formation enthalpies by 0.03 eV per atom and volumes by 1% on average. Its competing phases and elements may have used any of our builds. Put on one zero, their energies agreed within 0.13 meV per atom in nine of ten, but about one magnetic run in fifty ended in another state."}, "notes": ["A learned potential took the relaxation's first steps, and DFT finished it. No distortion of lower symmetry was looked for, except any that an order of spins or orbitals brings, so the crystal may be unstable against one.", "The hull is built from a list of measured and predicted phases of these elements, in the same method. Most of those were relaxed by a learned potential and then loosely by DFT, which in a few left the potential's cell as it was.", "The energies of the metals with a U, and of O₂, F₂ and Cl₂, each have a shift that is fitted to measured formation enthalpies.", "In our tests on fluorides of Cr and Co, the method favoured the metal's higher valence by about 0.2 eV per metal atom, which bears on the energy above the hull.", "A label such as F1 counts that element's sites, in the structure's order.", "The formation energy is relative to Mn's fitted energy and F₂'s fitted energy.", "In our tests on five chlorides and bromides, the gap in r²SCAN with a U was up to 1.5 eV too narrow. We have tested no fluoride, whose gap may be several eV too narrow.", "r²SCAN+U can choose the wrong magnetic order, or give one to a crystal that really has none."], "caution": "Some of these results are doubtful; see the notes after them.", "structure": {"cell": {"a": 4.702, "b": 4.771, "c": 9.853, "beta": 114.73}, "sites": [["Mn", "4e", 0.1751, 0.0031, 0.173], ["F", "4e", 0.0817, 0.1988, 0.3162], ["F", "4e", 0.215, 0.6697, 0.5153], ["F", "4e", 0.4378, 0.2127, 0.6735]], "relaxed_in": "r²SCAN+U (U = 1.7 eV on Mn)", "before_relaxation": {"source": "a calculated one from the Materials Project", "space_group": "P2_1/c", "cell": {"a": 4.81, "b": 4.829, "c": 10.107, "beta": 114.82}, "sites": [["Mn", "4e", 0.1752, 0.003, 0.1725], ["F", "4e", 0.0964, 0.2105, 0.3153], ["F", "4e", 0.2019, 0.6796, 0.5152], ["F", "4e", 0.4529, 0.2246, 0.6731]]}}, "values": {"formation_energy_eV_per_atom": -2.722, "energy_above_hull_meV_per_atom": 52, "band_gap_eV": 0.94, "gap_is_direct": false, "least_direct_gap_eV": 1.04, "density_g_per_cm3": 3.7, "volume_Å3_per_atom": 12.55, "magnetic_order": "ferromagnetic", "kind_of_order_is_decided_in_this_method": true, "net_moment_μB_per_formula_unit": 4.0, "dimensions_of_bonding": 3, "is_polar": false, "nearest_neighbours_Å": {"Mn–F": 1.83}, "neighbours": {"Mn": "6 F at 1.83 to 2.14 Å [MnF₆ octahedron, uneven bonds, angles 78 to 96°]", "F1": "2 Mn at 1.89 and 1.92 Å (140° apart)", "F2": "2 Mn at 1.84 and 2.14 Å (102° apart)", "F3": "2 Mn at 1.83 and 2.09 Å (139° apart)"}, "shortest_distances_of_other_pairs_Å": {"Mn–Mn": 3.1}, "lowest_mixture_of_other_formulas": [{"formula": "Mn2F7", "space_group": "P2_1", "share_of_atoms": 0.562, "formation_energy_eV_per_atom": -2.565, "structure_is_from": "the Materials Project"}, {"formula": "Mn2F5", "space_group": "P-1", "share_of_atoms": 0.438, "formation_energy_eV_per_atom": -2.855, "structure_is_from": "our own calculations"}], "energy_above_that_mixture_meV_per_atom": -31}, "measured": ["Measured on MnF3 (triclinic, distorted rhombohedral, P-1): density 3.66 g/cm³ (powder, X-ray diffraction).", "Measured on MnF3 (C2/c): formation enthalpy -1071 kJ/mol (298.15 K).", "Measured on MnF3 (C2/c): formation enthalpy -1071.1 kJ/mol (298 K).", "Measured on MnF3 (C2/c): formation enthalpy -261 kcal/mol (298.15 K).", "Measured on MnF3 (C2/c): volume 12.55 Å³/atom (diffraction)."], "notes_on_the_results": {"notes": ["Through its 6 F, Mn shares an edge with 1 Mn, and corners with 4 Mn (Mn–F–Mn 139 to 140°).", "The crystal lies 52 meV per atom above another structure of this formula, a measured one (COD 2310706) in space group C2/c. That structure has a formation energy of −2.774 eV per atom and 12.6 Å³ per atom, and is listed with 8 atoms in its primitive cell. On its own mesh of k-points, that structure's gap is 0.8 eV in r²SCAN+U (a full calculation may find another magnetic order, and a gap that differs by about 1 eV).", "The gap depends on the magnetic order: on the k-points of the final runs in r²SCAN+U, an order with opposed spins at +3.4 meV per Mn has a gap about 0.3 eV wider than the given order's.", "Occupations of the d shells' natural orbitals, out of 1 for each spin, with U = 1.7 eV on Mn: Mn, majority 0.99 × 3, 0.97, 0.38 and minority 0.20, 0.12, 0.08, 0.06 × 2.", "The electrons with a U may settle in several states, and this is the lowest that a search found in this cell.", "The band gap is indirect, from the zone-boundary point k = (0.5, 0, 0) to Γ. Both edges of the gap belong to the majority spin. The least direct gap within one spin lies at Γ. Here k is in the reciprocal axes of the conventional cell."]}, "run_times": {"relaxation_and_ground_state": ["The learned potential PET-OMat, first guess at the structure, which DFT may not use (16 atoms): 12 s on 4 vCPUs (AMD EPYC).", "r²SCAN+U single point, 7 runs (16 atoms, spin-polarised): from 19 s (48 k-points) to 48 s (64 k-points, light settings) on 4 vCPUs (Intel Xeon), summing to 3.5 min.", "r²SCAN+U single point, 18 runs (spin-polarised): from 8 s (32 atoms, 32 k-points, light settings) to 3.8 min (64 atoms, 64 k-points) on 16 vCPUs (Intel Xeon), summing to 11 min.", "r²SCAN+U search for the lowest filling of the orbitals, 2 runs (16 atoms, 12 k-points, spin-polarised, light settings): 23 to 55 s each on 4 vCPUs (Intel Xeon).", "r²SCAN+U relaxation, 5 runs (spin-polarised): from 36 s (32 atoms, 24 k-points, 7 steps) to 60 s (16 atoms, 256 k-points, 7 steps) on 16 vCPUs (Intel Xeon), summing to 4.0 min.", "r²SCAN+U single point with band energies, 2 runs (16 atoms, 256 k-points, spin-polarised): 21 s (bands at 30 k-points) and 23 s (bands at 189 k-points) on 16 vCPUs.", "Together these used 4.6 vCPU-hours."]}}